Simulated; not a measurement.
{"step": "CF4* → CF3* + F*", "face": "Co(0001)", "about": "Part of a network of reactions for the thermal atomic layer deposition of Co on itself. The slab was cut from the crystal at rev-vdW-DF2's lattice (a = 2.478, c = 4.003 Å), and is 6.0 Å thick, with its lowest 50% of atoms held. It's a magnet in rev-vdW-DF2, with up to 1.7 μB on an atom, and the learned potentials that proposed its structures take no spin. In rev-vdW-DF2's tests of this slab with Cl, CO and an adatom, a finer k-mesh than the energies' moved an energy of adsorption by up to 0.02 eV (1.2%), a wider cell (where the site was the same) by 0.01 eV (0.7%), and more held layers by 0.02 eV (0.9%), where the percentages are of those energies' mean size. r²SCAN+rVV10 makes the clean slab a stronger magnet than rev-vdW-DF2 does (1.80 μB an atom against 1.67), and can stand apart on it: counted from CH₄ and H₂, it puts a C atom 0.67 eV higher, against at most 0.13 on the pure metals without spin.", "method": "Plane-wave PAW DFT in our DFT code. rev-vdW-DF2 made the structures and vibrations, from starts that learned potentials proposed, and r²SCAN+rVV10, optB88-vdW and RPBE are single points on those structures. optB88-vdW is close kin to rev-vdW-DF2, so their agreement shows little, and RPBE has no dispersion, so it binds large fragments too weakly. A star marks what is adsorbed. Each fragment is alone in its cell on a clean face, where a film that grows is crowded and rough. Energies are electronic, with no zero-point energy unless they say so. The slab is Co64, with its lowest 32 atoms held, in a cell of 0.85 nm² by 25 Å, with a dipole correction. Its k-mesh is 2×2 shifted for structures and 3×3 shifted for energies, which are extrapolated from a Gaussian smearing of 0.2 eV. Each energy had a search for lower electronic states. rev-vdW-DF2's also tested for a magnet, and the other methods have spin only where it found one. Wavenumbers are with the slab held still, so by the reduced mass the stretch of a bond to one of its atoms is too low, by up to about half where that atom is much the lighter. Reactants and products are each at their lowest found, and apart, from runs that aren't among those timed here. Free molecules and solids were relaxed in rev-vdW-DF2 too, in cells and meshes of their own, and each method has one cutoff for them and the slab. Atoms count as bonded within 1.22 times the sum of their covalent radii plus 0.1 Å, and hollows of different stacking aren't told apart.", "search": "The learned potential PET-MAD began 18 scans and 40 guesses with the bonds half made, and refined the lowest, which it also tried at 24 other places. Another learned potential climbed from 32 copies of the lowest tops. A second search began from a low pose of CF4* that DFT had relaxed. DFT tried 4 of the lowest paths, and a lower one may exist. Moves between sites and conformers are taken to be faster than the step. One calculator jumped between all these structures, which is the likely cause of any warning on its trajectory's energy.", "known_errors": ["Against 15 barriers of small molecules on Ru, Rh, Ir and NiAl, derived from measurements (three are those of functionals that match molecular beams, one of them RPBE), the mean absolute error was 0.41 eV (46% of the mean size) in rev-vdW-DF2, 0.50 (55%) in r²SCAN+rVV10, 0.35 (39%) in optB88-vdW and 0.16 (18%) in RPBE. On average rev-vdW-DF2 put the 7 from the gas 0.56 eV (77%) too low, the 5 splittings on the surface 0.29 eV (31%) too low and the 3 recombinations 0.28 eV (22%) too high. In rev-vdW-DF2, 29 differences between them of over 0.2 eV (0.87 on average) were 58% off, and 86% had the right sign. So rev-vdW-DF2 missed our pass mark (0.2 eV and 25%, with differences under 50% off and 85% right in sign). RPBE met it. Trends between faces are barely tested. No measured case had a halogen, a precursor or a large ligand, or was on Mo or a silicide.", "A random 162 steps were searched again on PET-MAD alone, about three times as hard and from another seed. In rev-vdW-DF2 its top was over 0.1 eV lower (about 14% of a typical barrier) in 24, and that much higher in 11. Only 10 of the lower ones were converged saddles that lead to the products, and those were at most 0.5 eV lower.", "As a test of the program alone, VASP made r²SCAN+rVV10 single points on the same structures for 1099 steps of smaller fragments without spin. Its barriers differed from our DFT code's by a mean 0.004 eV (0.6% of their mean size), and by at most 0.03."], "outcome": "The top is a saddle that was converged on DFT's forces, with a negative curvature along its mode. DFT relaxations from its two sides gave the structures before and after it. Those could stop at 0.05 eV/Å, so either may be a shelf and no true minimum.", "top_above_the_reactants_eV": {"rev-vdW-DF2": 1.52, "r²SCAN+rVV10": 1.45, "optB88-vdW": 1.46, "RPBE": 1.71, "range": "0.26 eV, 17% of their mean size (0.07 eV without RPBE)"}, "top_above_the_free_molecule_eV": {"rev-vdW-DF2": 1.37, "r²SCAN+rVV10": 1.24, "optB88-vdW": 1.25, "RPBE": 1.76, "range": "0.52 eV, 37% of their mean size (0.13 eV without RPBE)", "signs": "agree"}, "reaction_energy_eV": {"rev-vdW-DF2": -0.47, "r²SCAN+rVV10": -0.7, "optB88-vdW": -0.57, "RPBE": 0.13, "range": "0.83 eV, 178% of their mean size (0.23 eV without RPBE)", "signs": "differ, but only by RPBE's"}, "rates": {"about": "By transition-state theory, at kT/h over the highest in free energy of the top and the two sides, with no tunnelling, diffusion or count of equivalent paths. Where two fragments meet, a constant is per site, and is to be multiplied by both coverages. The adsorbate's atoms vibrate harmonically on a rigid slab, with imaginary modes and those under 50 cm⁻¹ raised to that, which understates the entropy of what is loosely bound.", "°C": [200, 300, 400], "forward": {"rev-vdW-DF2_zero_point_change_to_the_top_eV": -0.09, "rev-vdW-DF2_prefactor_over_the_top_at_300_°C_per_s": "7.5e+12", "log10_rate_constant_per_s": {"rev-vdW-DF2": [-2.4, 0.3, 2.3], "r²SCAN+rVV10": [-1.7, 1.0, 2.8], "optB88-vdW": [-1.8, 0.9, 2.7], "RPBE": [-4.4, -1.3, 0.9], "range": [2.7, 2.3, 1.9], "range_without_RPBE": [0.7, 0.7, 0.5]}}, "backward": {"rev-vdW-DF2_zero_point_change_to_the_top_eV": 0.0, "rev-vdW-DF2_prefactor_over_the_top_at_300_°C_per_s": "4.4e+13", "log10_rate_constant_per_s": {"rev-vdW-DF2": [-7.6, -3.8, -1.2], "r²SCAN+rVV10": [-9.3, -5.2, -2.4], "optB88-vdW": [-8.0, -4.2, -1.5], "RPBE": [-3.2, -0.2, 1.9], "range": [6.1, 5.0, 4.3], "range_without_RPBE": [1.7, 1.4, 1.2]}}, "from_the_gas": {"about": "Of an ideal gas that is trapped at every collision, and then either leaves or takes this step, on 15 sites a nm².", "collisions_per_site_and_s_at_10_Pa": [8600.0, 7800.0, 7200.0], "log10_chance_per_collision": {"rev-vdW-DF2": [-15.9, -13.2, -11.3], "r²SCAN+rVV10": [-14.5, -12.0, -10.3], "optB88-vdW": [-14.6, -12.1, -10.4], "RPBE": [-20.1, -16.7, -14.3], "range": [5.6, 4.7, 4.0], "range_without_RPBE": [1.4, 1.2, 1.0]}}}, "in_rev-vdW-DF2": {"apart": {"CF4*": "no bond to the slab", "F*": "F to 3 Co", "CF3*": "C to 1 Co"}, "along_the_path": {"before": {"eV_against_the_top_on_the_structures_mesh": -1.45, "parting_C2–F4_Å": 1.34, "bonded": "no bond to the slab"}, "top": {"eV_against_the_top_on_the_structures_mesh": 0.0, "parting_C2–F4_Å": 2.03, "bonded": "F to 3 Co"}, "after": {"eV_against_the_top_on_the_structures_mesh": -1.97, "parting_C2–F4_Å": 3.95, "bonded": "C to 1 Co; F to 3 Co"}}, "at_the_top": {"bonds_to_the_slab_Å": {"F4–Co(s)": [2.18, 2.19, 2.19]}, "own_bonds_Å": {"F1–C2": 1.32, "C2–F3": 1.32, "C2–F5": 1.32}, "bader_charge_e": -0.47, "bader_charges_e": {"F1": -0.62, "C2": 2.04, "F3": -0.62, "F4": -0.65, "F5": -0.62}, "work_function_eV": {"clean": 5.21, "with_it": 4.91}, "d_band_centre_of_the_bonded_atoms_when_clean_eV": -1.39, "moment_of_the_cell_μB": {"clean": 106.89, "with_it": 106.51}, "largest_move_of_a_slab_atom_Å": 0.05, "wavenumbers_cm-1": "255i 3 6 11 83 83 114 176 176 497 497 665 919 1227 1228", "structure_Å": "F1 0.00 0.00 4.09; C2 1.02 -0.73 3.67; F3 2.18 -0.22 4.04; F4 0.98 -0.68 1.65; F5 0.90 -2.00 4.02; Co(s) -0.29 -1.40 0.03; Co(s) 2.24 -1.40 0.03; Co(s) 0.97 0.79 0.03"}}, "notes": ["No barrier was sought between the gas and its adsorbed state."], "run_times": ["a search for a fragment's poses with the learned potential PET-MAD (69 atoms): 726 s on 16 vCPUs (AMD EPYC).", "a search for a step's saddles with the learned potential PET-MAD, 2 runs (69 atoms): 1,011 to 1,380 s each on 16 vCPUs (Intel Xeon).", "rev-vdW-DF2 search for a saddle and its ends in our DFT code, with the learned potential PET-MAD choosing the steps, 4 runs (69 atoms): 2,290 to 2,608 s each on 16 vCPUs (AMD EPYC, Intel Xeon).", "rev-vdW-DF2 relaxation of a slab in our DFT code (64 atoms): 82 s on 16 vCPUs (Intel Xeon).", "rev-vdW-DF2 single point on a slab in our DFT code, with a search for lower electronic states, 3 runs (64 to 69 atoms): 125 to 431 s each on 16 vCPUs (AMD EPYC, Intel Xeon).", "r²SCAN+rVV10 single point on a slab in our DFT code, with a search for lower electronic states, 2 runs (64 to 69 atoms): 301 to 335 s each on 16 vCPUs (AMD EPYC).", "optB88-vdW single point on a slab in our DFT code, with a search for lower electronic states, 2 runs (64 to 69 atoms): 136 to 217 s each on 16 vCPUs (AMD EPYC).", "RPBE single point on a slab in our DFT code, with a search for lower electronic states, 2 runs (64 to 69 atoms): 103 to 256 s each on 16 vCPUs (AMD EPYC, Intel Xeon).", "searches for saddles and their ends with a learned potential, and not DFT (69 atoms): 46 s on one shared H100.", "rev-vdW-DF2 relaxation of a held top in our DFT code, with the learned potential PET-MAD choosing the steps, 2 runs (69 atoms): 102 to 193 s each on 16 vCPUs (AMD EPYC, Intel Xeon).", "rev-vdW-DF2 force constants of an adsorbate by finite differences in our DFT code (69 atoms): 1,489 s on 16 vCPUs (Intel Xeon)."]}